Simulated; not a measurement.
{"formula": "Na4GeO4", "space_group": "P-1", "property": "point defect", "of": {"defect": "N on O's site", "site": ["O", "2i", 0.3518, 0.846, 0.9273]}, "method": {"name": "r²SCAN supercell at one k-point, searched from several starting structures in PBEsol, relaxed in VASP, given its energies by single points in our DFT code, corrected for its size, and set against HSE06's band edges", "program": "VASP 6.6.1 for the supercells' structures, with our DFT code for their energies, our DFT code for the band edges and the permittivity, and pydefect 0.10.1 for the correction", "known_error": "Twenty-four acceptors' levels were 0.26 eV from measured ones on average, and mostly too deep; formation energies were 0.5 eV off for Schottky and Frenkel pairs, nearly all in halides, and a like calculation of neutral oxygen vacancies was 0.8 eV off. All those tests but the oxygen vacancies' had VASP's energies for the supercells, and not our DFT code's. The cells weren't relaxed again in our DFT code, which would usually change the energies only slightly. A capture's relaxation and emission peak are more sensitive to that."}, "notes": ["N₂ and O₂ are taken as no richer than at 1000 K and 1 bar, and all else is at 0 K.", "Each charge's spin was chosen in PBEsol, at a k-point that splits degenerate levels, so a higher one may be the true one. Only the nearest neighbours are listed, so longer bonds may be left out. HSE06 often makes so wide a gap too narrow, by a few tenths of an eV or, in the widest, by over 2 eV, so levels may lie further from one edge or both than is given, and one just inside the true gap may be missed. The edges' error also passes into the formation energies of charged states, and of those with a shallow or localised carrier.", "The remaining notes are on the crystal's structure and ground state.", "The gap in r²SCAN is typically 20 to 30% too narrow, by our tests."], "values": {"host_band_gap_eV": 4.66, "stable_charges": [1, 0, -1], "transition_levels": [{"charges": "+1/0", "above_valence_band_eV": 1.24, "below_conduction_band_eV": 3.42}, {"charges": "0/-1", "above_valence_band_eV": 3.18, "below_conduction_band_eV": 1.48}], "formation_energy_with_fermi_level_at_valence_band_top_eV": {"+1": null, "0": 1.97, "-1": 5.15}, "formation_energy_with_fermi_level_in_mid_gap_eV": 1.97, "growth_for_these_energies": {"favours_the_defect": "most", "chemical_potentials_from_elements_at_0_K_eV": {"N": -1.03, "O": -4.11}, "in_equilibrium_with": ["N₂ gas at 1000 K and 1 bar", "elemental Na", "solid Na₁₁Ge₆ (structure by analogy)"]}, "unpaired_electrons": {"+1": null, "0": 1, "-1": 0}, "capture_of_a_carrier": {"charge_before": -1, "captures": "hole", "zero_phonon_line_eV": 3.18, "relaxation_energy_eV": 1.03, "mean_phonon_energy_meV": 57, "huang_rhys_factor": 18.1, "classical_barrier_to_nonradiative_capture_eV": 1.13, "emission_peak_if_radiative_eV": 2.15, "emission_width_at_300_K_eV": 0.64}}, "structure": {"cell": {"a": 5.664, "b": 5.673, "c": 8.563, "alpha": 81.3, "beta": 71.41, "gamma": 68.08}, "sites": [["Na", "2i", 0.0197, 0.2661, 0.4353], ["Na", "2i", 0.1065, 0.7288, 0.1792], ["Na", "2i", 0.2593, 0.2432, 0.013], ["Na", "2i", 0.4483, 0.2399, 0.6038], ["Ge", "2i", 0.343, 0.721, 0.755], ["O", "2i", 0.1401, 0.5305, 0.8047], ["O", "2i", 0.2042, 0.9741, 0.6239], ["O", "2i", 0.3373, 0.4702, 0.3613], ["O", "2i", 0.3518, 0.846, 0.9273]], "relaxed_in": "r²SCAN", "starting_structure": "a calculated one from the Materials Project"}, "ground_state": {"method": "r²SCAN", "program": "our DFT code", "energy_above_hull_meV_per_atom": 0, "magnetic_order": "none"}, "notes_on_the_results": {"notes": ["Charges from +1 to −1 were calculated, in a supercell of 72 atoms whose images lie 10.6 Å apart. There, at one mean-value k-point, away from Γ, VASP relaxed ten defect structures with PBEsol, and then, with r²SCAN, the best at each charge that the defect held. A relaxation stops, often at its first step in the second functional, once it is predicted to gain under 4 meV more in the first or 8 meV in the second, and that gain is counted. One that runs out of steps may have up to 50 meV left. The size correction (after Kumagai and Oba) uses a static permittivity of 5.8 to 7.2 by axis. Of three sites it is on the one that is lowest at a charge of −1, by 0.24 and 0.26 eV in PBEsol. Its other charges were started only there, and on another site its levels may differ. Of the four sites that O has, only three were calculated.", "Aligned by the mean electrostatic potential, HSE06's valence-band top lies 0.80 eV below r²SCAN's, and its conduction-band bottom 0.26 eV above r²SCAN's, whose gap is 3.60 eV with the supercell's settings. Unless it is said below, a deep level stays put while those edges move, so its depth changes by that edge's shift.", "The formation energies and levels are from single points in our DFT code with r²SCAN, at the same k-point, on the structures that VASP relaxed: the perfect cell's and the defect's at charges of +1, 0 and −1. The elements' energies are our DFT code's too, as the chemical potentials are. The structures, the spins, the orbitals that decide which states count and the relaxation that follows a capture are VASP's. So are r²SCAN's own gap and band edges above, and the energy by which the perfect crystal traps a carrier, which therefore compares only roughly with the energies here.", "At a charge of −1, it has 1 Ge at 1.77 Å and 3 Na at 2.28 to 2.33 Å, where O had 1 Ge at 1.75 Å and 3 Na at 2.27 to 2.32 Å. At a charge of 0, with one unpaired electron and 84% of the atoms' spin on one N, it has 1 Ge at 1.83 Å and 3 Na at 2.34 to 2.40 Å, where O had 1 Ge at 1.75 Å and 3 Na at 2.27 to 2.32 Å. At a charge of +1, with two unpaired electrons and 79% of the atoms' spin on one N, it has 1 Ge at 1.92 Å and 3 Na at 2.47 to 2.50 Å, where O had 1 Ge at 1.75 Å and 3 Na at 2.27 to 2.32 Å.", "At a charge of −1 the defect can capture a hole from the valence-band top, which frees 3.18 eV. The atoms then move, by 2.1 amu^½ Å in mass-weighted distance, and give 1.03 eV to phonons, so the emission peaks at 2.15 eV. Of that relaxation, 0.46 eV is the correction for the cell's size, mostly for the ions' polarisation beyond it. The motion and its forces are only those within the cell. By the forces that set off that motion, the phonons' mean energy is 57 meV, and so the Huang–Rhys factor is 18. That makes the band 0.57 eV wide at half its height in the cold, and 0.64 eV at 300 K. The two states' parabolas cross 1.1 eV up, which is the classical barrier to capture without light. Any error in HSE06's gap passes into these energies. Stiff modes rule the phonons' mean energy, so the Huang–Rhys factor is a lower bound. The hole is taken from its band's edge, though by this method it first traps itself in this crystal, by 0.87 eV, which would lower the zero-phonon line by as much. In our tests in GaN, this method's emission peaks were 0.15 to 0.9 eV too low.", "With two or more holes, this defect may have a lower structure than the search found, since the atoms around it can then bond or move in more ways than were tried. So the values that this is likeliest to change aren't given, and the others are for the structures that were found."]}, "run_times": {"this_property": ["Our DFT code, r²SCAN single point, 5 runs: from 15 s (18 atoms, 48 k-points) to 99 s (72 atoms, 1 k-point, spin-polarised) on 4 vCPUs, summing to 4.2 min.", "Our DFT code, HSE06 single point with band energies (18 atoms, 24 k-points, bands at 2 k-points): 78 s on 16 vCPUs (AMD EPYC).", "Our DFT code, r²SCAN single point with band energies (18 atoms, 75 k-points, bands at 4 k-points): 7 s on 16 vCPUs (AMD EPYC).", "Our DFT code, r²SCAN DFPT Γ-point phonons, permittivity and Born charges with their ground state (18 atoms, 48 k-points, further k-points of its own for the field's response): 52 s on 16 vCPUs (AMD EPYC).", "pydefect, finite-size charge corrections, 10 runs: 2 to 3 s each on 4 vCPUs (Intel Xeon), summing to 21 s.", "Its runs, timed or not, include those on the perfect crystal, and any on an element, but not those behind its hull of competing phases."]}}